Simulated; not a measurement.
{"formula": "Mg6RhPd", "space_group": "I4/mmm", "property": "plasma frequency and Fermi velocity", "method": {"name": "r²SCAN", "program": "The DFT code and BoltzTraP2 26.3.1", "known_error": "In our tests on 28 metals, its plasma frequencies missed the measured ones by 13% in the median and were mostly too high, most of all in the magnets Fe and FeSn, at 1.7 and 2.6 times the measured."}, "notes": ["BoltzTraP2 interpolated the bands from 5957 irreducible k-points. The sums over the Fermi surface are at 300 K, without spin–orbit coupling. The plasma frequency is Drude's, unscreened. All electrons are taken to have one mean free path λ, which isn't calculated. Correlations that make electrons heavier are left out."], "values": {"plasma_frequency_eV": 5.47, "rms_fermi_velocity_1e5_m_per_s": 7.92, "resistivity_times_mean_free_path_1e-16_ohm_m2": 13.9, "lowest_plasma_frequency_eV": 4.89, "highest_plasma_frequency_eV": 5.74, "resistivity_times_mean_free_path_along_best_axis_1e-16_ohm_m2": 13.1, "resistivity_times_mean_free_path_along_worst_axis_1e-16_ohm_m2": 15.9}, "structure": {"cell": {"a": 4.49, "c": 14.803}, "sites": [["Mg", "4e", 0, 0, 0.2455], ["Mg", "8g", 0, 0.5, 0.101], ["Rh", "2a", 0, 0, 0], ["Pd", "2b", 0, 0, 0.5]], "relaxed_in": "r²SCAN", "starting_structure": "a calculated one from the Alexandria database"}, "ground_state": {"method": "r²SCAN", "program": "dft", "energy_above_hull_meV_per_atom": 36, "magnetic_order": "none"}, "notes_on_the_results": {"notes": ["The plasma frequency is 5.74 eV in the ab plane and 4.89 along c, with a root mean square of 5.47. On their own k-mesh, these sums have 0.34 states per eV and atom at the Fermi level.", "The resistivity times λ is 13.1 × 10⁻¹⁶ Ω m² in the ab plane and 15.9 along c, with a harmonic mean of 13.9."]}, "run_times": {"this_property": ["r²SCAN single point with band energies, 2 runs (8 atoms, 288 k-points): 12 s (bands at 60 k-points) and 14 s (bands at 161 k-points) on 4 vCPUs (AMD EPYC).", "r²SCAN single point with band energies, 12 runs (8 atoms, 288 k-points): from 8 s (bands at 320 k-points) to 22 s (bands at 1,986 k-points) on 16 vCPUs (AMD EPYC), summing to 2.5 min.", "BoltzTraP2, band interpolation and Boltzmann transport, 5 runs (8 atoms, 5 bands): from 10 s (60 irreducible k-points) to 44 s (2,208 irreducible k-points) on 4 vCPUs (AMD EPYC), summing to 95 s.", "BoltzTraP2, band interpolation and Boltzmann transport (8 atoms, 5 bands, 5,957 irreducible k-points): 3.4 min on 32 vCPUs (AMD EPYC).", "Together these used 2.6 vCPU-hours."]}}